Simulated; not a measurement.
{"formula": "AgCoS2", "space_group": "P6_3/mmc", "property": "relaxed structure and formation energy", "method": {"name": "r²SCAN", "program": "dft", "known_error": "On compounds other than oxides and halides in our tests, it missed measured formation enthalpies by 0.06 eV per atom and volumes by 1.6% on average. Its competing phases and elements may have used any of our builds. Put on one zero, their energies agreed within 0.13 meV per atom in nine of ten, but about one magnetic run in fifty ended in another state."}, "notes": ["A learned potential took the relaxation's first steps, and DFT finished it. No distortion of lower symmetry was looked for, except any that an order of spins or orbitals brings, so the crystal may be unstable against one.", "The hull is built from a list of measured and predicted phases of these elements, in the same method. Most of those were relaxed by a learned potential and then loosely by DFT, which in a few left the potential's cell as it was.", "In our tests the cohesive energies of 22 transition metals missed by 0.4 eV per atom on average, and a compound carries its elements' errors in proportion.", "r²SCAN puts Cu's and Ag's filled d levels too high, so such a compound's gap is typically 0.6 to 1.1 eV too narrow, and can close."], "caution": "Some of these results are doubtful; see the notes after them.", "structure": {"cell": {"a": 3.348, "c": 14.136}, "sites": [["Ag", "2c", "1/3", "2/3", 0.25], ["Co", "2a", 0, 0, 0], ["S", "4f", "1/3", "2/3", 0.0813]], "relaxed_in": "r²SCAN", "before_relaxation": {"source": "a calculated one from the Alexandria database", "space_group": "P6_3/mmc", "cell": {"a": 3.367, "c": 14.185}, "sites": [["Ag", "2c", "1/3", "2/3", 0.25], ["Co", "2a", 0, 0, 0], ["S", "4f", "1/3", "2/3", 0.0798]]}}, "values": {"formation_energy_eV_per_atom": -0.404, "energy_above_hull_meV_per_atom": 0, "cohesive_energy_eV_per_atom": 3.78, "band_gap_eV": 0.62, "gap_is_direct": false, "least_direct_gap_eV": 1.11, "density_g_per_cm3": 5.59, "volume_Å3_per_atom": 17.16, "magnetic_order": "none", "dimensions_of_bonding": 3, "is_polar": false, "nearest_neighbours_Å": {"Co–S": 2.25, "Ag–S": 2.38}, "neighbours": {"Ag": "2 S at 2.38 Å (180° apart)", "Co": "6 S at 2.25 Å [CoS₆ octahedron, angles 84 to 96°]", "S": "3 Co at 2.25 Å and 1 Ag at 2.38 Å"}, "shortest_distances_of_other_pairs_Å": {"Ag–Ag": 3.35, "Co–Co": 3.35}, "lowest_mixture_of_other_formulas": [{"formula": "Co3S4", "space_group": "Fd-3m", "share_of_atoms": 0.438, "formation_energy_eV_per_atom": -0.541, "structure_is_from": "the Materials Project"}, {"formula": "Ag2S", "space_group": "Cmcm", "share_of_atoms": 0.375, "formation_energy_eV_per_atom": -0.125, "structure_is_from": "the Materials Project"}, {"formula": "CoS2", "space_group": "Pa-3", "share_of_atoms": 0.188, "formation_energy_eV_per_atom": -0.46, "structure_is_from": "the Materials Project"}], "energy_above_that_mixture_meV_per_atom": -35}, "notes_on_the_results": {"notes": ["With a gap as narrow as this crystal's, r²SCAN can put the wrong valley lowest, as it does in Ge.", "Through its 6 S, Co shares edges with 6 Co. That count leaves out Ag.", "The formation energy is relative to fcc Ag, ferromagnetic fcc Co (lower in r²SCAN than its usual form) and orthorhombic S₈.", "Another structure of this formula, one from OQMD in space group R-3m, is level with the crystal, and has nearly the same volume.", "No lower state came from starting with parallel or opposed spins.", "The band gap is indirect, from a point near k = (0.04, 0.02, 0) to a point near k = (0.31, 0, 0). The least direct gap lies at a point near k = (0.27, 0, 0). Here k is in the reciprocal axes of the conventional cell."]}, "run_times": {"relaxation_and_ground_state": ["The learned potential PET-OMat, first guess at the structure, which DFT may not use (8 atoms): 10 s on 4 vCPUs (Intel Xeon).", "r²SCAN single point, 8 runs (8 atoms): from 5 s (128 k-points, light settings) to 13 s (400 k-points, spin-polarised, light settings) on 4 vCPUs (AMD EPYC), summing to 75 s.", "r²SCAN single point, 3 runs (16 atoms, spin-polarised, light settings): from 14 s to 20 s (both of those: 150 k-points) on 16 vCPUs (AMD EPYC), summing to 53 s.", "r²SCAN relaxation (8 atoms, 162 k-points, 6 steps): 14 s on 4 vCPUs (AMD EPYC).", "r²SCAN single point with band energies, 2 runs (8 atoms, 243 k-points): 10 s (bands at 39 k-points) and 12 s (bands at 97 k-points) on 4 vCPUs (AMD EPYC).", "Together these used 22 vCPU-minutes."]}}